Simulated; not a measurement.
{"formula": "K2LaAtO6", "space_group": "Fm-3m", "property": "refractive index and optical absorption", "method": {"name": "r²SCAN by independent particles, moved to HSE06's gap, without excitons, local fields, phonons or spin–orbit coupling", "program": "dft", "known_error": "In our tests on 54 crystals with direct gaps over 1.2 eV, it missed the refractive index measured below the gap by 3% on average, while Abbe numbers were about a quarter too high, and absorption near the edge was often only half the measured."}, "notes": ["If p, d or f levels of At form a band edge, spin–orbit coupling mixes them, which can brighten a weak or forbidden transition, though not one that parity forbids. r²SCAN misplaces the f levels of La, so the transitions from or to them are unreliable.", "The onsets share the error of HSE06's gap. In our tests on 150 semiconductors to which it gave 1 to 4 eV, HSE06 missed the measured gap by 0.3 eV on average, and was up to about 1 eV too narrow in ionic ones.", "The remaining notes are on the crystal's structure and ground state.", "Nearly all the compounds of At from which the hull is built are copies of like elements' compounds, so a missing competing phase is likelier than usual.", "Spin–orbit coupling, left out unless a result names it, is strong in At. In our r²SCAN tests it raised four astatides' formation energies by 0.2 eV per At atom, lowered KAtF₄'s by as much, and narrowed the astatides' gaps by up to 0.9 eV.", "The gap in r²SCAN is typically 20 to 30% too narrow, by our tests."], "caution": "Some of these results are doubtful; see the notes after them.", "values": {"refractive_index_at_long_wavelengths": 1.94, "electronic_permittivity": 3.77, "refractive_index_at_589_nm": 2.01, "abbe_number": null, "onset_of_direct_absorption_at_1_per_μm_eV": 3.32, "onset_above_band_gap_eV": 0.9, "onset_of_direct_absorption_at_10_per_μm_eV": 3.72, "direct_absorption_at_589_nm_per_μm": 0, "efficiency_of_an_ideal_solar_cell_0.5_μm_thick_by_direct_absorption_percent": 1.8}, "structure": {"cell": {"a": 8.691}, "sites": [["K", "8c", 0.25, 0.25, 0.25], ["La", "4a", 0, 0, 0], ["At", "4b", 0.5, 0.5, 0.5], ["O", "24e", 0.2708, 0, 0]], "relaxed_in": "r²SCAN", "starting_structure": "a guess, made by putting other elements into another crystal's structure, with its cell estimated from like compounds, by learned potentials and a fit to DFT's volumes"}, "ground_state": {"method": "r²SCAN", "program": "dft", "energy_above_hull_meV_per_atom": 0, "magnetic_order": "none"}, "notes_on_the_results": {"notes": ["Every transition is moved up by 1.04 eV, which makes the least direct gap 2.45 eV, as in HSE06. The band gap in HSE06 is 2.42 eV, and without phonons nothing is absorbed between the two.", "The transition across r²SCAN's least direct gap, at X, is forbidden or nearly so: its Kane energy 2|p|²/m is under 0.01 eV. No transition at that point up to 3.0 eV higher has a mean Kane energy of 1 eV.", "Direct absorption that is under 1 per μm, but can still matter in a thick piece, begins at the least direct gap of 2.45 eV.", "Up to 9 eV, the mean ε₂, smoothed by 0.1 eV, has peaks of 4.0 at 4.3 eV, 6.2 at 8.3 eV and 7.0 at 8.9 eV.", "The index rises by 0.0630 from 656 to 486 nm, for an Abbe number of 16.1, which doesn't count, since the crystal absorbs at or near those wavelengths.", "Sunlight (AM1.5G) offers 7.2 mA/cm² above the band gap of 2.42 eV, of which a film 500 nm thick on a mirror, with no reflection at its front, absorbs 0.9. With only the radiative loss of a perfect absorber with that gap, a film's efficiency would be 1.8%.", "Spin–orbit coupling, which is left out, widens the least direct gap by 0.06 eV, and may move the onsets by as much."]}, "run_times": {"this_property": ["HSE06 single point with band energies (10 atoms, 5×5×5 k-mesh, bands at 3 k-points): 63 s on 16 vCPUs (Intel Xeon).", "r²SCAN single point with independent-particle optics, 2 runs (10 atoms, 5×5×5 k-mesh): 4 s (1 k-point for the optics, 26 empty bands) and 32 s (46 empty bands, k·p interpolation between the k-points) on 4 vCPUs (AMD EPYC).", "Together these used 19 vCPU-minutes."]}}